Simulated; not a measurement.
{"formula": "Cs2LiCeBr6", "space_group": "Fm-3m", "property": "band gap", "method": {"name": "HSE06, without phonons or spin–orbit coupling", "program": "dft", "known_error": "We have no test on such magnets, and in our tests on 44 magnetic insulators of 3d metals HSE06 missed the measured gap by 0.7 eV on average."}, "notes": ["The remaining notes are on the crystal's structure and ground state.", "r²SCAN+U can choose the wrong magnetic order, or give one to a crystal that really has none."], "caution": "The crystal's structure or ground state is in some doubt; see the notes after the results.", "structure": {"cell": {"a": 11.276}, "sites": [["Cs", "8c", 0.25, 0.25, 0.25], ["Li", "4a", 0, 0, 0], ["Ce", "4b", 0.5, 0.5, 0.5], ["Br", "24e", 0.2433, 0, 0]], "relaxed_in": "r²SCAN+U (U = 1 eV on Ce)", "starting_structure": "a calculated one from the Materials Project"}, "values": {"band_gap_eV": 4.8, "gap_type": "direct", "valence_top_at": "L", "conduction_bottom_at": "L", "least_direct_gap_eV": 4.8, "sizes_of_the_largest_moments_within_atomic_spheres_μB": {"Ce": 0.99}}, "ground_state": {"method": "r²SCAN+U", "program": "dft", "energy_above_hull_meV_per_atom": 1, "band_gap_eV": 2.12, "magnetic_order": "ferromagnetic", "kind_of_order_is_decided_in_this_method": false}, "notes_on_the_results": {"notes": ["Both edges belong to the majority spin.", "The valence bands are as high at W, to within 0.01 eV.", "The remaining notes are on the crystal's structure and ground state.", "The magnetic order is undecided, since the lowest states are too close to rank with confidence. The spins lie 8.0 Å or more apart and hardly couple, so they would be paramagnetic at all but the lowest temperatures."]}, "run_times": {"this_property": ["HSE06 single point with band energies (10 atoms, 3×3×3 k-mesh, bands at 3 k-points, spin-polarised): 89 s on 16 vCPUs (Intel Xeon)."]}}